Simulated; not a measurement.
{"pair": "Li–Cr", "atomic_numbers": [3, 24], "series": ["Short-range repulsion between Li and another atom", "Short-range repulsion between Cr and another atom"], "about": "The energy of two neutral atoms as they're pushed together, over that of the separate atoms in the same method. It sets how an ion scatters and slows in plasma etching, sputtering and implantation. Each value is that of the lowest electronic state found with the nuclei at rest. A real collision can be too fast to stay in that state, and can eject electrons, and in a solid the neighbours change the last few eV.", "method": "All-electron calculations in PySCF, spin-unrestricted, with scalar relativity (spin-free X2C), Gaussian nuclei, density fitting and no spin–orbit coupling. The basis is Dyall's uncontracted all-electron triple-zeta one, to which we added even-tempered diffuse functions, and d and f functions in its gaps. It has no counterpoise correction. Of the functionals, r²SCAN is the main one, and only ωB97M-V has a term for dispersion.", "search": "At each distance r²SCAN searched the spins and the numbers of filled σ, π, δ and φ orbitals, in the like double-zeta basis, with real orbitals and the symmetry C2v. It moved one electron at a time, tried the neighbouring distances' configurations and orbitals, and tried opposite spins on the two atoms. The other methods ranked up to twelve of its configurations within 2 eV of its lowest, in that basis. Its own lowest few and each of theirs were then run in the triple-zeta basis, where each method gives its lowest. They all start from r²SCAN's orbitals, so they can miss a state that it puts higher or lacks, as where Hartree–Fock would part the two spins further, or slide into another of the same symmetry. No solution's stability was tested, so one may be a saddle point, and too high. For each free atom, up to eight within 2 eV were run in every method. A d-block atom was also run from every high-spin filling of its s and d orbitals, and of their hybrids. Under about 100 eV, Hartree–Fock then made a like search of its own for the pair, and gives the lower of its two results. MP2 and CCSD(T) weren't run on that search's states.", "correlated_methods": "CCSD(T) is unrestricted MP2 in the triple-zeta basis, plus the difference between CCSD(T) and MP2 in the double-zeta one, without its highest empty orbitals. For the pair it's the lowest over the configurations that are lowest in r²SCAN, ωB97M-V or MP2. A run with an amplitude over 0.6 has broken down, and isn't counted, for the pair or for an atom. CCSD(T) also needs the same Hartree–Fock determinant in both bases. So under 100 eV it isn't given where a jump in the difference between their MP2 correlation energies suggests otherwise, as at about 0.2% of points. MP2 and CCSD(T) correlate all 27 electrons.", "formulas": "ZBL, Kr–C and Molière aren't calculations of this pair. They're the general screened Coulomb formulas that simulators of sputtering and implantation use, with the last two on Firsov's screening length, as in SDTrimSP's manual (Mutzke et al., report IPP 2019-02).", "numerical_checks": "A sample of 89 pairs was searched again, about twice as widely. Atoms with open d shells are the hardest to search, and there is one such atom in 39 of those pairs, and two in 14. Of the sample's 1845 distances, the second search was over 0.05 eV lower at 5 (at worst by 0.08 eV, for Mg–La at 2.2 Å, or 4% of its energy of 2.11 eV), and the first at 4 (at worst by 0.12 eV, for Br–Zr at 2 Å, or 7.1% of its energy of -1.67 eV). At 24 test geometries of 12 pairs, a much finer grid, exact integrals on the same density, and dropping fewer nearly dependent functions each moved r²SCAN's repulsion by at most 0.004 eV, and at most 0.7%.", "lab_check": "This sort of pair hasn't been checked against measurements, which we have only for pairs of noble gases. Pairs of noble gases missed our check against 26 curves of 14 pairs, which were fitted to the scattering of fast beams between 1954 and 1974, and mostly come from one review (Leonas, Sov. Phys. Usp. 15, 266 (1973)). At the middles of those curves, from 0.4 to 78 eV, r²SCAN's closest approach is off by a mean 5.4% (the mark was 5%, the signed mean is +3.7% and the worst 13%), CCSD(T)'s by 5.4% and the ZBL formula's by 9.7%. In its changes between pairs, of a mean 0.61 Å, r²SCAN is off by 21% (the mark was a third), with the right sign in 219 of the 222 over 0.1 Å.", "doubts": ["Some of these results are doubtful; see the notes after them."], "free_atoms_in_r²SCAN": {"Li": {"spin": 1, "highest_filled_level_eV": -3.26}, "Cr": {"spin": 6, "highest_filled_level_eV": -3.82}}, "energies_eV": [{"distance_Å": 0.07, "r²SCAN": 9108.7, "LDA": 9104.9, "PBE0": 9108.0, "ωB97M-V": 9109.1, "Hartree–Fock": 9115.0, "MP2": 9107.5, "CCSD(T)": 9108.7, "ZBL": 9007.6, "Kr–C": 9264.0, "Molière": 8814.2}, {"distance_Å": 0.1, "r²SCAN": 5382.8, "LDA": 5378.6, "PBE0": 5382.0, "ωB97M-V": 5382.8, "Hartree–Fock": 5388.7, "MP2": 5381.3, "CCSD(T)": 5382.6, "ZBL": 5304.2, "Kr–C": 5465.5, "Molière": 5214.9}, {"distance_Å": 0.125, "r²SCAN": 3792.6, "LDA": 3788.0, "PBE0": 3791.8, "ωB97M-V": 3792.4, "Hartree–Fock": 3798.4, "MP2": 3791.2, "CCSD(T)": 3792.4, "ZBL": 3714.0, "Kr–C": 3833.2, "Molière": 3665.0}, {"distance_Å": 0.15, "r²SCAN": 2810.2, "LDA": 2805.3, "PBE0": 2809.4, "ωB97M-V": 2810.1, "Hartree–Fock": 2816.2, "MP2": 2809.2, "CCSD(T)": 2810.4, "ZBL": 2728.6, "Kr–C": 2823.9, "Molière": 2703.9}, {"distance_Å": 0.2, "r²SCAN": 1679.9, "LDA": 1675.2, "PBE0": 1679.4, "ωB97M-V": 1679.8, "Hartree–Fock": 1685.0, "MP2": 1679.4, "CCSD(T)": 1680.1, "ZBL": 1616.1, "Kr–C": 1688.7, "Molière": 1622.1}, {"distance_Å": 0.25, "r²SCAN": 1064.8, "LDA": 1060.8, "PBE0": 1064.3, "ωB97M-V": 1064.2, "Hartree–Fock": 1068.8, "MP2": 1064.1, "CCSD(T)": 1064.4, "ZBL": 1037.0, "Kr–C": 1098.9, "Molière": 1062.9}, {"distance_Å": 0.3, "r²SCAN": 701.4, "LDA": 698.0, "PBE0": 700.8, "ωB97M-V": 700.5, "Hartree–Fock": 704.6, "MP2": 700.5, "CCSD(T)": 700.5, "ZBL": 701.6, "Kr–C": 755.5, "Molière": 740.2}, {"distance_Å": 0.35, "r²SCAN": 478.5, "LDA": 475.4, "PBE0": 477.9, "ωB97M-V": 477.5, "Hartree–Fock": 481.4, "MP2": 477.5, "CCSD(T)": 477.5, "ZBL": 493.4, "Kr–C": 539.9, "Molière": 538.9}, {"distance_Å": 0.4, "r²SCAN": 337.8, "LDA": 334.7, "PBE0": 337.2, "ωB97M-V": 336.9, "Hartree–Fock": 340.7, "MP2": 336.9, "CCSD(T)": 336.8, "ZBL": 357.5, "Kr–C": 397.1, "Molière": 405.7}, {"distance_Å": 0.45, "r²SCAN": 246.4, "LDA": 243.3, "PBE0": 245.8, "ωB97M-V": 245.5, "Hartree–Fock": 249.3, "MP2": 245.5, "CCSD(T)": 245.5, "ZBL": 265.3, "Kr–C": 298.6, "Molière": 313.3}, {"distance_Å": 0.5, "r²SCAN": 184.9, "LDA": 181.9, "PBE0": 184.4, "ωB97M-V": 184.1, "Hartree–Fock": 188.1, "MP2": 184.2, "CCSD(T)": 184.2, "ZBL": 200.9, "Kr–C": 228.7, "Molière": 246.8}, {"distance_Å": 0.6, "r²SCAN": 110.8, "LDA": 107.9, "PBE0": 110.4, "ωB97M-V": 110.1, "Hartree–Fock": 114.5, "MP2": 110.5, "CCSD(T)": 110.5, "ZBL": 120.9, "Kr–C": 140.0, "Molière": 160.0}, {"distance_Å": 0.7, "r²SCAN": 68.69, "LDA": 65.99, "PBE0": 68.4, "ωB97M-V": 67.97, "Hartree–Fock": 72.61, "MP2": 68.58, "CCSD(T)": 68.57, "ZBL": 76.52, "Kr–C": 89.72, "Molière": 108.0}, {"distance_Å": 0.8, "r²SCAN": 42.84, "LDA": 40.38, "PBE0": 42.59, "ωB97M-V": 42.04, "Hartree–Fock": 46.51, "MP2": 42.73, "CCSD(T)": 42.62, "ZBL": 50.28, "Kr–C": 59.56, "Molière": 74.89}, {"distance_Å": 0.9, "r²SCAN": 27.03, "LDA": 24.78, "PBE0": 26.82, "ωB97M-V": 26.18, "Hartree–Fock": 30.44, "MP2": 26.94, "CCSD(T)": 26.68, "ZBL": 34.03, "Kr–C": 40.68, "Molière": 52.92}, {"distance_Å": 1.0, "r²SCAN": 17.63, "LDA": 15.56, "PBE0": 17.47, "ωB97M-V": 16.77, "Hartree–Fock": 20.71, "MP2": 17.59, "CCSD(T)": 17.19, "ZBL": 23.56, "Kr–C": 28.43, "Molière": 37.93}, {"distance_Å": 1.1, "r²SCAN": 12.16, "LDA": 10.26, "PBE0": 12.06, "ωB97M-V": 11.3, "Hartree–Fock": 14.02, "MP2": 12.23, "CCSD(T)": 11.67, "ZBL": 16.63, "Kr–C": 20.26, "Molière": 27.48}, {"distance_Å": 1.2, "r²SCAN": 8.525, "LDA": 7.133, "PBE0": 8.586, "ωB97M-V": 8.129, "Hartree–Fock": 9.799, "MP2": 8.746, "CCSD(T)": 8.206, "ZBL": 11.93, "Kr–C": 14.66, "Molière": 20.09}, {"distance_Å": 1.3, "r²SCAN": 5.94, "LDA": 4.999, "PBE0": 5.998, "ωB97M-V": 5.58, "Hartree–Fock": 7.086, "MP2": 6.148, "CCSD(T)": 5.588, "ZBL": 8.678, "Kr–C": 10.75, "Molière": 14.79}, {"distance_Å": 1.4, "r²SCAN": 4.198, "LDA": 3.37, "PBE0": 4.247, "ωB97M-V": 3.802, "Hartree–Fock": 5.273, "MP2": 4.391, "CCSD(T)": 3.815, "ZBL": 6.389, "Kr–C": 7.961, "Molière": 10.95}, {"distance_Å": 1.5, "r²SCAN": 2.957, "LDA": 2.204, "PBE0": 2.996, "ωB97M-V": 2.528, "Hartree–Fock": 4.002, "MP2": 3.138, "CCSD(T)": 2.55, "ZBL": 4.757, "Kr–C": 5.95, "Molière": 8.154}, {"distance_Å": 1.6, "r²SCAN": 2.03, "LDA": 1.318, "PBE0": 2.06, "ωB97M-V": 1.576, "Hartree–Fock": 3.066, "MP2": 2.202, "CCSD(T)": 1.611, "ZBL": 3.579, "Kr–C": 4.48, "Molière": 6.098}, {"distance_Å": 1.8, "r²SCAN": 0.767, "LDA": 0.088, "PBE0": 0.777, "ωB97M-V": 0.282, "Hartree–Fock": 1.786, "MP2": 0.924, "CCSD(T)": 0.346, "ZBL": 2.082, "Kr–C": 2.585, "Molière": 3.449}, {"distance_Å": 2.0, "r²SCAN": 0.015, "LDA": -0.638, "PBE0": 0.003, "ωB97M-V": -0.477, "Hartree–Fock": 0.982, "MP2": 0.158, "CCSD(T)": -0.394, "ZBL": 1.253, "Kr–C": 1.518, "Molière": 1.975}, {"distance_Å": 2.2, "r²SCAN": -0.417, "LDA": -1.022, "PBE0": -0.441, "ωB97M-V": -0.887, "Hartree–Fock": 0.477, "MP2": -0.276, "CCSD(T)": -0.795, "ZBL": 0.776, "Kr–C": 0.904, "Molière": 1.143}], "closest_approach": {"about": "The turning point of a head-on collision with that energy in the centre-of-mass frame, by interpolating each method's energies.", "values": [{"energy_eV": 1, "distance_Å": {"r²SCAN": 1.754, "LDA": 1.643, "PBE0": 1.757, "ωB97M-V": 1.676, "Hartree–Fock": 1.994, "MP2": 1.785, "CCSD(T)": 1.683, "ZBL": 2.093, "Kr–C": 2.161, "Molière": 2.249}, "formulas'_errors_in_%_of_r²SCAN's_distance": {"ZBL": 19.3, "Kr–C": 23.2, "Molière": 28.2}, "of_the_methods_but_Hartree–Fock": {"spread_in_%_of_r²SCAN's_distance": 8.1, "against_ZBL": "all stop the atoms closer together"}}, {"energy_eV": 3, "distance_Å": {"r²SCAN": 1.496, "LDA": 1.428, "PBE0": 1.5, "ωB97M-V": 1.459, "Hartree–Fock": 1.608, "MP2": 1.513, "CCSD(T)": 1.461, "ZBL": 1.664, "Kr–C": 1.745, "Molière": 1.85}, "formulas'_errors_in_%_of_r²SCAN's_distance": {"ZBL": 11.2, "Kr–C": 16.7, "Molière": 23.6}, "of_the_methods_but_Hartree–Fock": {"spread_in_%_of_r²SCAN's_distance": 5.7, "against_ZBL": "all stop the atoms closer together"}}, {"energy_eV": 10, "distance_Å": {"r²SCAN": 1.155, "LDA": 1.107, "PBE0": 1.155, "ωB97M-V": 1.136, "Hartree–Fock": 1.194, "MP2": 1.16, "CCSD(T)": 1.144, "ZBL": 1.255, "Kr–C": 1.324, "Molière": 1.431}, "formulas'_errors_in_%_of_r²SCAN's_distance": {"ZBL": 8.7, "Kr–C": 14.6, "Molière": 23.9}, "of_the_methods_but_Hartree–Fock": {"spread_in_%_of_r²SCAN's_distance": 4.6, "against_ZBL": "all stop the atoms closer together"}}, {"energy_eV": 30, "distance_Å": {"r²SCAN": 0.877, "LDA": 0.86, "PBE0": 0.875, "ωB97M-V": 0.871, "Hartree–Fock": 0.904, "MP2": 0.876, "CCSD(T)": 0.874, "ZBL": 0.934, "Kr–C": 0.985, "Molière": 1.072}, "formulas'_errors_in_%_of_r²SCAN's_distance": {"ZBL": 6.5, "Kr–C": 12.3, "Molière": 22.3}, "of_the_methods_but_Hartree–Fock": {"spread_in_%_of_r²SCAN's_distance": 1.9, "against_ZBL": "all stop the atoms closer together"}}, {"energy_eV": 100, "distance_Å": {"r²SCAN": 0.621, "LDA": 0.615, "PBE0": 0.62, "ωB97M-V": 0.62, "Hartree–Fock": 0.629, "MP2": 0.62, "CCSD(T)": 0.621, "ZBL": 0.64, "Kr–C": 0.675, "Molière": 0.721}, "formulas'_errors_in_%_of_r²SCAN's_distance": {"ZBL": 3.1, "Kr–C": 8.7, "Molière": 16.0}, "of_the_methods_but_Hartree–Fock": {"spread_in_%_of_r²SCAN's_distance": 0.9, "against_ZBL": "all stop the atoms closer together"}}, {"energy_eV": 300, "distance_Å": {"r²SCAN": 0.4182, "LDA": 0.4167, "PBE0": 0.4179, "ωB97M-V": 0.4178, "Hartree–Fock": 0.4198, "MP2": 0.4178, "CCSD(T)": 0.4177, "ZBL": 0.429, "Kr–C": 0.4492, "Molière": 0.4588}, "formulas'_errors_in_%_of_r²SCAN's_distance": {"ZBL": 2.6, "Kr–C": 7.4, "Molière": 9.7}, "of_the_methods_but_Hartree–Fock": {"spread_in_%_of_r²SCAN's_distance": 0.4, "against_ZBL": "all stop the atoms closer together"}}, {"energy_eV": 1000, "distance_Å": {"r²SCAN": 0.2573, "LDA": 0.2568, "PBE0": 0.2572, "ωB97M-V": 0.2572, "Hartree–Fock": 0.2577, "MP2": 0.2572, "CCSD(T)": 0.2572, "ZBL": 0.2544, "Kr–C": 0.262, "Molière": 0.2579}, "formulas'_errors_in_%_of_r²SCAN's_distance": {"ZBL": -1.1, "Kr–C": 1.8, "Molière": 0.3}, "of_the_methods_but_Hartree–Fock": {"spread_in_%_of_r²SCAN's_distance": 0.2, "against_ZBL": "all stop the atoms farther apart"}}, {"energy_eV": 3000, "distance_Å": {"r²SCAN": 0.1443, "LDA": 0.1442, "PBE0": 0.1443, "ωB97M-V": 0.1443, "Hartree–Fock": 0.1445, "MP2": 0.1443, "CCSD(T)": 0.1443, "ZBL": 0.142, "Kr–C": 0.1448, "Molière": 0.1411}, "formulas'_errors_in_%_of_r²SCAN's_distance": {"ZBL": -1.6, "Kr–C": 0.3, "Molière": -2.2}, "of_the_methods_but_Hartree–Fock": {"spread_in_%_of_r²SCAN's_distance": 0.1, "against_ZBL": "all stop the atoms farther apart"}}]}, "momentum_transfer_cross_section": {"about": "The classical scattering integral of 1 − cos θ over the impact area, at that energy in the centre-of-mass frame, by our own quadrature. A calculated curve counts only where it's positive, so the pair's attraction is left out. The nuclear stopping is the energy that the moving atom loses to one at rest, integrated over the impact area, and so is that area times half its loss in a head-on collision. It's for the elements' mean masses, and leaves out electronic stopping.", "values": [{"energy_eV": 100, "area_Å²": {"r²SCAN": 1.54, "LDA": 1.5, "PBE0": 1.53, "ωB97M-V": 1.53, "Hartree–Fock": 1.6, "MP2": 1.53, "CCSD(T)": 1.54, "ZBL": 1.66, "Kr–C": 1.85, "Molière": 2.16}, "formulas'_errors_in_%_of_r²SCAN's_area": {"ZBL": 8.1, "Kr–C": 20.2, "Molière": 40.6}, "nuclear_stopping": {"Li on Cr": {"energy_in_the_laboratory_eV": 113, "eV_Å²": {"r²SCAN": 36.2, "ZBL": 39.1}}, "Cr on Li": {"energy_in_the_laboratory_eV": 849, "eV_Å²": {"r²SCAN": 271.0, "ZBL": 293.0}}}}, {"energy_eV": 300, "area_Å²": {"r²SCAN": 0.742, "LDA": 0.734, "PBE0": 0.741, "ωB97M-V": 0.741, "Hartree–Fock": 0.753, "MP2": 0.74, "CCSD(T)": 0.741, "ZBL": 0.786, "Kr–C": 0.868, "Molière": 0.951}, "formulas'_errors_in_%_of_r²SCAN's_area": {"ZBL": 5.8, "Kr–C": 17.0, "Molière": 28.1}, "nuclear_stopping": {"Li on Cr": {"energy_in_the_laboratory_eV": 340, "eV_Å²": {"r²SCAN": 52.5, "ZBL": 55.5}}, "Cr on Li": {"energy_in_the_laboratory_eV": 2548, "eV_Å²": {"r²SCAN": 393.0, "ZBL": 416.0}}}}, {"energy_eV": 1000, "area_Å²": {"r²SCAN": 0.297, "LDA": 0.296, "PBE0": 0.297, "ωB97M-V": 0.297, "Hartree–Fock": 0.298, "MP2": 0.297, "CCSD(T)": 0.297, "ZBL": 0.301, "Kr–C": 0.325, "Molière": 0.326}, "formulas'_errors_in_%_of_r²SCAN's_area": {"ZBL": 1.2, "Kr–C": 9.3, "Molière": 9.6}, "nuclear_stopping": {"Li on Cr": {"energy_in_the_laboratory_eV": 1133, "eV_Å²": {"r²SCAN": 70.0, "ZBL": 70.8}}, "Cr on Li": {"energy_in_the_laboratory_eV": 8492, "eV_Å²": {"r²SCAN": 524.0, "ZBL": 531.0}}}}, {"energy_eV": 3000, "area_Å²": {"r²SCAN": 0.109, "LDA": 0.108, "PBE0": 0.109, "ωB97M-V": 0.109, "Hartree–Fock": 0.109, "MP2": 0.109, "CCSD(T)": 0.109, "ZBL": 0.105, "Kr–C": 0.111, "Molière": 0.107}, "formulas'_errors_in_%_of_r²SCAN's_area": {"ZBL": -3.0, "Kr–C": 2.1, "Molière": -1.7}, "nuclear_stopping": {"Li on Cr": {"energy_in_the_laboratory_eV": 3400, "eV_Å²": {"r²SCAN": 76.8, "ZBL": 74.5}}, "Cr on Li": {"energy_in_the_laboratory_eV": 25477, "eV_Å²": {"r²SCAN": 575.0, "ZBL": 558.0}}}}]}, "electronic_states": {"about": "In r²SCAN. The screening is the energy as a share of the bare nuclei's repulsion. The spin is the excess of electrons with one spin over those with the other, or 2S. Where S² is well over S(S + 1), the determinant mixes several spin states, and its spin needn't be the true ground state's. Other methods' spins are given where their lowest configuration's differs. A dipole is positive if the second atom's end is. The next configuration's energy is over the lowest's, and is given only where one that was run lies within 1 eV. It has to differ in its numbers of σ, π, δ or φ electrons, or of doubly filled orbitals.", "values": [{"distance_Å": 0.07, "screening": 0.615, "electrons": "13 σ, 12 π, 2 δ", "spin": 3, "S²": 3.75, "highest_filled_level_eV": -4.02, "dipole_D": 1.06, "next_configuration_eV": 0.6, "starts_tried": 14}, {"distance_Å": 0.1, "screening": 0.519, "electrons": "13 σ, 12 π, 2 δ", "spin": 3, "S²": 3.75, "highest_filled_level_eV": -4.37, "dipole_D": 1.02, "starts_tried": 23}, {"distance_Å": 0.125, "screening": 0.457, "electrons": "13 σ, 12 π, 2 δ", "spin": 3, "S²": 3.75, "highest_filled_level_eV": -3.69, "dipole_D": 0.92, "starts_tried": 17}, {"distance_Å": 0.15, "screening": 0.407, "electrons": "13 σ, 12 π, 2 δ", "spin": 3, "S²": 3.75, "highest_filled_level_eV": -3.18, "dipole_D": 0.82, "starts_tried": 16}, {"distance_Å": 0.2, "screening": 0.324, "electrons": "13 σ, 12 π, 2 δ", "spin": 3, "S²": 3.75, "highest_filled_level_eV": -2.7, "dipole_D": 0.68, "spin_in_other_methods": {"ωB97M-V": 1, "Hartree–Fock": 1, "CCSD(T)": 1}, "next_configuration_eV": 0.52, "starts_tried": 16}, {"distance_Å": 0.25, "screening": 0.257, "electrons": "13 σ, 12 π, 2 δ", "spin": 3, "S²": 3.75, "highest_filled_level_eV": -2.53, "dipole_D": 0.62, "spin_in_other_methods": {"PBE0": 1, "ωB97M-V": 1, "Hartree–Fock": 1, "CCSD(T)": 1}, "next_configuration_eV": 0.21, "starts_tried": 18}, {"distance_Å": 0.3, "screening": 0.203, "electrons": "14 σ, 12 π, 1 δ", "spin": 1, "S²": 0.75, "highest_filled_level_eV": -4.78, "dipole_D": 1.72, "spin_in_other_methods": {"LDA": 3}, "next_configuration_eV": 0.08, "starts_tried": 17}, {"distance_Å": 0.35, "screening": 0.162, "electrons": "14 σ, 12 π, 1 δ", "spin": 1, "S²": 0.75, "highest_filled_level_eV": -4.84, "dipole_D": 1.83, "next_configuration_eV": 0.51, "starts_tried": 11}, {"distance_Å": 0.4, "screening": 0.13, "electrons": "14 σ, 12 π, 1 δ", "spin": 1, "S²": 0.75, "highest_filled_level_eV": -4.98, "dipole_D": 2.0, "starts_tried": 11}, {"distance_Å": 0.45, "screening": 0.107, "electrons": "14 σ, 12 π, 1 δ", "spin": 1, "S²": 0.75, "highest_filled_level_eV": -5.2, "dipole_D": 2.2, "starts_tried": 11}, {"distance_Å": 0.5, "screening": 0.0892, "electrons": "14 σ, 12 π, 1 δ", "spin": 1, "S²": 0.75, "highest_filled_level_eV": -4.91, "dipole_D": 2.4, "starts_tried": 11}, {"distance_Å": 0.6, "screening": 0.0641, "electrons": "14 σ, 12 π, 1 δ", "spin": 1, "S²": 0.75, "highest_filled_level_eV": -4.55, "dipole_D": 2.71, "starts_tried": 11}, {"distance_Å": 0.7, "screening": 0.0464, "electrons": "14 σ, 12 π, 1 δ", "spin": 1, "S²": 0.75, "highest_filled_level_eV": -4.6, "dipole_D": 2.77, "starts_tried": 14}, {"distance_Å": 0.8, "screening": 0.0331, "electrons": "14 σ, 12 π, 1 δ", "spin": 1, "S²": 0.76, "highest_filled_level_eV": -4.8, "dipole_D": 2.6, "starts_tried": 14}, {"distance_Å": 0.9, "screening": 0.0235, "electrons": "14 σ, 12 π, 1 δ", "spin": 1, "S²": 0.76, "highest_filled_level_eV": -4.67, "dipole_D": 2.26, "next_configuration_eV": 0.74, "starts_tried": 16}, {"distance_Å": 1.0, "screening": 0.017, "electrons": "14 σ, 12 π, 1 δ", "spin": 1, "S²": 0.77, "highest_filled_level_eV": -4.5, "dipole_D": 1.81, "spin_in_other_methods": {"Hartree–Fock": 5}, "next_configuration_eV": 0.33, "starts_tried": 21}, {"distance_Å": 1.1, "screening": 0.0129, "electrons": "14 σ, 12 π, 1 δ", "spin": 1, "S²": 0.95, "highest_filled_level_eV": -4.36, "dipole_D": 1.25, "spin_in_other_methods": {"Hartree–Fock": 5}, "next_configuration_eV": 0.02, "starts_tried": 22}, {"distance_Å": 1.2, "screening": 0.00987, "electrons": "15 σ, 10 π, 2 δ", "spin": 5, "S²": 8.87, "highest_filled_level_eV": -4.3, "dipole_D": -1.29, "spin_in_other_methods": {"LDA": 3, "ωB97M-V": 3}, "next_configuration_eV": 0.27, "starts_tried": 21}, {"distance_Å": 1.3, "screening": 0.00745, "electrons": "15 σ, 10 π, 2 δ", "spin": 5, "S²": 8.89, "highest_filled_level_eV": -4.12, "dipole_D": -0.99, "next_configuration_eV": 0.59, "starts_tried": 20}, {"distance_Å": 1.4, "screening": 0.00567, "electrons": "15 σ, 10 π, 2 δ", "spin": 5, "S²": 8.89, "highest_filled_level_eV": -3.93, "dipole_D": -0.91, "next_configuration_eV": 0.76, "starts_tried": 20}, {"distance_Å": 1.5, "screening": 0.00428, "electrons": "15 σ, 10 π, 2 δ", "spin": 5, "S²": 8.88, "highest_filled_level_eV": -3.8, "dipole_D": -1.03, "next_configuration_eV": 0.9, "starts_tried": 23}, {"distance_Å": 1.6, "screening": 0.00313, "electrons": "15 σ, 10 π, 2 δ", "spin": 5, "S²": 8.87, "highest_filled_level_eV": -3.71, "dipole_D": -1.26, "next_configuration_eV": 0.88, "starts_tried": 23}, {"distance_Å": 1.8, "screening": 0.00133, "electrons": "15 σ, 10 π, 2 δ", "spin": 5, "S²": 8.86, "highest_filled_level_eV": -3.6, "dipole_D": -1.64, "next_configuration_eV": 0.89, "starts_tried": 17}, {"distance_Å": 2.0, "screening": 2.86e-05, "electrons": "15 σ, 10 π, 2 δ", "spin": 5, "S²": 8.88, "highest_filled_level_eV": -3.54, "dipole_D": -1.71, "next_configuration_eV": 0.83, "starts_tried": 17}, {"distance_Å": 2.2, "screening": -0.000884, "electrons": "15 σ, 10 π, 2 δ", "spin": 5, "S²": 8.92, "highest_filled_level_eV": -3.51, "dipole_D": -1.68, "next_configuration_eV": 0.77, "starts_tried": 17}]}, "convergence_with_the_basis": [{"distance_Å": 0.15, "r²SCAN_eV": {"double_zeta": 2815.3, "triple_zeta": 2810.2, "quadruple_zeta": 2809.4}, "triple_over_quadruple_in_%": 0.0}, {"distance_Å": 0.4, "r²SCAN_eV": {"double_zeta": 339.8, "triple_zeta": 337.8, "quadruple_zeta": 337.7}, "triple_over_quadruple_in_%": 0.0}, {"distance_Å": 0.9, "r²SCAN_eV": {"double_zeta": 27.11, "triple_zeta": 27.03, "quadruple_zeta": 27.02}, "triple_over_quadruple_in_%": 0.1}, {"distance_Å": 1.5, "r²SCAN_eV": {"double_zeta": 2.92, "triple_zeta": 2.957, "quadruple_zeta": 2.958}, "triple_over_quadruple_in_%": 0.0}], "against_VASP": {"about": "How close VASP's PAW files can come. These are other runs than those above: r²SCAN without spin and with Fermi smearing of 0.3 eV, for the pair and its atoms, so that both codes treat spin and occupations alike. The values are free energies. VASP had its PBE-made files, a cubic box of 11 Å and the stated cutoff. Its error is against PySCF with all electrons, and includes those of its frozen cores, its overlapping spheres, its cutoff and its box, and that of PySCF's basis. The box's reached 3.5% in tests with Cs, at 3 eV. VASP's error is given as a percentage only where the all-electron repulsion is over 3 eV. A null is a run that didn't converge or finish, as VASP's may not where its spheres overlap far.", "values": [{"distance_Å": 0.5, "all_electrons_eV": 180.7, "VASP_eV": {"Li and Cr at 400 eV": 47.37, "Li_sv and Cr_pv at 500 eV": 152.7, "Li_AE_GW and Cr_sv_GW at 900 eV": 280.2}, "error_in_%": {"Li and Cr at 400 eV": -73.8, "Li_sv and Cr_pv at 500 eV": -15.5, "Li_AE_GW and Cr_sv_GW at 900 eV": 55.1}}, {"distance_Å": 0.6, "all_electrons_eV": 106.5, "VASP_eV": {"Li and Cr at 400 eV": 26.51, "Li_sv and Cr_pv at 500 eV": 45.88, "Li_AE_GW and Cr_sv_GW at 900 eV": 149.9}, "error_in_%": {"Li and Cr at 400 eV": -75.1, "Li_sv and Cr_pv at 500 eV": -56.9, "Li_AE_GW and Cr_sv_GW at 900 eV": 40.8}}, {"distance_Å": 0.7, "all_electrons_eV": 64.43, "VASP_eV": {"Li and Cr at 400 eV": 14.55, "Li_sv and Cr_pv at 500 eV": -15.53, "Li_AE_GW and Cr_sv_GW at 900 eV": 78.97}, "error_in_%": {"Li and Cr at 400 eV": -77.4, "Li_sv and Cr_pv at 500 eV": -124.1, "Li_AE_GW and Cr_sv_GW at 900 eV": 22.6}}, {"distance_Å": 0.8, "all_electrons_eV": 38.6, "VASP_eV": {"Li and Cr at 400 eV": 8.03, "Li_sv and Cr_pv at 500 eV": -39.36, "Li_AE_GW and Cr_sv_GW at 900 eV": 42.23}, "error_in_%": {"Li and Cr at 400 eV": -79.2, "Li_sv and Cr_pv at 500 eV": -202.0, "Li_AE_GW and Cr_sv_GW at 900 eV": 9.4}}, {"distance_Å": 0.9, "all_electrons_eV": 22.8, "VASP_eV": {"Li and Cr at 400 eV": 4.788, "Li_sv and Cr_pv at 500 eV": -32.21, "Li_AE_GW and Cr_sv_GW at 900 eV": 23.7}, "error_in_%": {"Li and Cr at 400 eV": -79.0, "Li_sv and Cr_pv at 500 eV": -241.3, "Li_AE_GW and Cr_sv_GW at 900 eV": 4.0}}, {"distance_Å": 1.0, "all_electrons_eV": 13.4, "VASP_eV": {"Li and Cr at 400 eV": 3.32, "Li_sv and Cr_pv at 500 eV": -13.43, "Li_AE_GW and Cr_sv_GW at 900 eV": 13.78}, "error_in_%": {"Li and Cr at 400 eV": -75.2, "Li_sv and Cr_pv at 500 eV": -200.3, "Li_AE_GW and Cr_sv_GW at 900 eV": 2.8}}, {"distance_Å": 1.1, "all_electrons_eV": 7.93, "VASP_eV": {"Li and Cr at 400 eV": 2.614, "Li_sv and Cr_pv at 500 eV": 0.508, "Li_AE_GW and Cr_sv_GW at 900 eV": 8.179}, "error_in_%": {"Li and Cr at 400 eV": -67.0, "Li_sv and Cr_pv at 500 eV": -93.6, "Li_AE_GW and Cr_sv_GW at 900 eV": 3.1}}, {"distance_Å": 1.2, "all_electrons_eV": 4.784, "VASP_eV": {"Li and Cr at 400 eV": 2.133, "Li_sv and Cr_pv at 500 eV": 4.272, "Li_AE_GW and Cr_sv_GW at 900 eV": 4.971}, "error_in_%": {"Li and Cr at 400 eV": -55.4, "Li_sv and Cr_pv at 500 eV": -10.7, "Li_AE_GW and Cr_sv_GW at 900 eV": 3.9}}, {"distance_Å": 1.3, "all_electrons_eV": 2.963, "VASP_eV": {"Li and Cr at 400 eV": 1.699, "Li_sv and Cr_pv at 500 eV": 3.137, "Li_AE_GW and Cr_sv_GW at 900 eV": 3.1}}, {"distance_Å": 1.4, "all_electrons_eV": 1.865, "VASP_eV": {"Li and Cr at 400 eV": 1.274, "Li_sv and Cr_pv at 500 eV": 2.038, "Li_AE_GW and Cr_sv_GW at 900 eV": 1.962}}, {"distance_Å": 1.5, "all_electrons_eV": 1.131, "VASP_eV": {"Li and Cr at 400 eV": 0.856, "Li_sv and Cr_pv at 500 eV": 1.248, "Li_AE_GW and Cr_sv_GW at 900 eV": 1.198}}, {"distance_Å": 1.6, "all_electrons_eV": 0.56, "VASP_eV": {"Li and Cr at 400 eV": 0.436, "Li_sv and Cr_pv at 500 eV": 0.652, "Li_AE_GW and Cr_sv_GW at 900 eV": 0.613}}]}, "notes_on_the_results": {"doubts": ["At 1.4, 1.5, 1.6, 1.8, 2, 2.2 Å a coupled-cluster amplitude is over 0.25, so one determinant describes the pair poorly, and MP2 and CCSD(T) are less sure there."]}, "run_times": ["a free atom's levels in PySCF, in r²SCAN and then Hartree–Fock, to choose its frozen core, 2 runs (1 atoms): 3 to 7 s each on 16 vCPUs (AMD EPYC).", "all-electron runs of a free atom in PySCF: a search of its configurations in r²SCAN, and then LDA, PBE0, ωB97M-V, Hartree–Fock, MP2 and CCSD(T), 2 runs (1 atoms): 7 to 78 s each on 16 vCPUs (AMD EPYC, Intel Xeon).", "all-electron runs of the pair at each distance in PySCF: a search of its configurations in r²SCAN, and then LDA, PBE0, ωB97M-V, Hartree–Fock, MP2 and CCSD(T) (2 atoms): 2,341 s on 16 vCPUs (AMD EPYC).", "a search of the pair's configurations, in all-electron Hartree–Fock in PySCF (2 atoms): 186 s on 16 vCPUs (AMD EPYC).", "all-electron runs of a free atom in PySCF, from each high-spin filling of its s and d orbitals: r²SCAN, LDA, PBE0, ωB97M-V, Hartree–Fock, MP2 and CCSD(T) (1 atoms): 167 s on 16 vCPUs (AMD EPYC).", "all-electron r²SCAN single points without spin in PySCF, of the pair and its atoms (2 atoms): 44 s on 16 vCPUs (AMD EPYC)."]}